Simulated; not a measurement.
{"series": "Knocking Zn, kicked with one shared ligand, off a rearranged form of amorphous InGaZnO₄ with OH, along the normal, after a modification (6 in the cell, or 5.2 per nm²)", "what_changes": "the modifier, and with it the site", "about": "These values are gathered from the members' own records, and the series may have further members that aren't given here. A pair of members is compared in the methods that have both. The methods disagree on it if two put it in opposite orders, each by more than any stated margin, and it's otherwise too close to tell if one is within that margin. Signs are counted likewise. A percentage is null where the mean size is within the margin. Agreement between methods doesn't show that they're right.", "quantities": [{"quantity": "the least kick that takes it off, in eV", "methods_and_checks": ["Molecular dynamics in r²SCAN in VASP, on few k-points, with each threshold found to within 3%. Where surfaces are compared, each has one site, chosen for its few bonds to the host, and beside a foreign atom if any is. It needn't be the easiest site. A group's atoms all get the same velocity, and the threshold for a recoil of just one of them could be quite different. A sample was searched again in other functionals. Three thresholds in r²SCAN were checked against electron-beam damage. A threshold's largest part is the energy to free an atom, which was checked by 24 elements' cohesive energies, without zero-point or spin–orbit terms. In r²SCAN those are a mean of 0.36 eV (6%) off, and the differences between elements 0.51 eV (25%), of which 94% have the right sign. The three thresholds meet the marks that were set beforehand, and those differences miss theirs, of 20%. Neither check has a surface of this sort, so it's unchecked."], "members": [{"member": "OH replaced by Br: ZnBr from atom 79, with 4 bonds to Br, O and Zn", "note": "Its own record lists doubts.", "r²SCAN": 15.8}, {"member": "added HF: ZnF from atom 79, with 5 bonds to F, O and Zn", "note": "ZnF₂(OH₂) leaves. Its own record lists doubts.", "r²SCAN": 10.7}]}, {"quantity": "the frozen removal energy, in eV", "methods_and_checks": ["In VASP, on few k-points. The energy to take the kicked atoms far away with every atom frozen, theirs and the slab's, as single points on the r²SCAN structure. The slab and the free atoms are each neutral, and each the lowest that a few starting spins led to. The other methods start from r²SCAN's electronic states, and only rVV10 has long-range dispersion. Nothing relaxes, so it's more than a desorption energy. It can't be measured."], "members": [{"member": "OH replaced by Br: ZnBr from atom 79, with 4 bonds to Br, O and Zn", "note": "Its own record lists doubts.", "r²SCAN": 6.83, "r²SCAN+rVV10": 7.2, "PBEsol": 6.68, "RPBE": 4.93, "HSE06": 6.5}, {"member": "added HF: ZnF from atom 79, with 5 bonds to F, O and Zn", "note": "Its own record lists doubts.", "r²SCAN": 8.51, "r²SCAN+rVV10": 8.84, "PBEsol": 8.16, "RPBE": 6.22, "HSE06": 8.46}], "agreement": {"margin": 0.1, "all methods": {"on_each_member's_sign": {"agree": 2, "disagree": 0}, "on_each_pair's_order": {"agree": 1, "disagree": 0}}, "r²SCAN+rVV10 against r²SCAN": {"on_each_member's_sign": {"agree": 2, "disagree": 0}, "on_each_pair's_order": {"agree": 1, "disagree": 0}, "mean_difference": 0.35, "mean_absolute_difference_as_percent_of_the_mean_size": 4.6, "mean_absolute_difference_in_changes_between_members_as_percent_of_their_mean_size": 2.4}, "PBEsol against r²SCAN": {"on_each_member's_sign": {"agree": 2, "disagree": 0}, "on_each_pair's_order": {"agree": 1, "disagree": 0}, "mean_difference": -0.25, "mean_absolute_difference_as_percent_of_the_mean_size": 3.3, "mean_absolute_difference_in_changes_between_members_as_percent_of_their_mean_size": 11.9}, "RPBE against r²SCAN": {"on_each_member's_sign": {"agree": 2, "disagree": 0}, "on_each_pair's_order": {"agree": 1, "disagree": 0}, "mean_difference": -2.1, "mean_absolute_difference_as_percent_of_the_mean_size": 27.3, "mean_absolute_difference_in_changes_between_members_as_percent_of_their_mean_size": 23.2}, "HSE06 against r²SCAN": {"on_each_member's_sign": {"agree": 2, "disagree": 0}, "on_each_pair's_order": {"agree": 1, "disagree": 0}, "mean_difference": -0.19, "mean_absolute_difference_as_percent_of_the_mean_size": 2.5, "mean_absolute_difference_in_changes_between_members_as_percent_of_their_mean_size": 16.7}}}]}